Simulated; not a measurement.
{"formula": "Ni6Pt2Sb", "space_group": "P-1", "property": "magnetic ground state among collinear orders", "method": {"name": "r²SCAN", "program": "dft", "known_error": "On metals of V to Ni other than oxides and halides in our tests, it told rightly whether a magnet has a net moment or is an antiferromagnet in 82 of 96, made strong magnets' net moments 14% too large on average, and gave moments to 13 of 22 that have no magnetic order. Its competing phases and elements may have used any of our builds. Put on one zero, their energies agreed within 0.13 meV per atom in nine of ten, but about one magnetic run in fifty ended in another state."}, "notes": ["The moments are spins alone, and a site's is that within a sphere whose radius is about 0.4 of its atom's shortest bond.", "A label such as Ni1 counts that element's sites, in the structure's order.", "The values with spin–orbit coupling rest on a further run, with no atom moved and the spins started along c. All the others leave it out.", "Moments that are too large can reverse the polarisation's sign, as they do in iron.", "In our tests r²SCAN made most magnetic metals' net moments too large, a few by over half. A weak moment can be several times too large, and even a large one may not be real."], "caution": "Some of these results are doubtful; see the notes after them.", "values": {"magnetic_order": "ferromagnetic", "kind_of_order_is_decided_in_this_method": true, "net_moment_μB_per_formula_unit": 3.43, "magnetisation_T": 0.35, "site_moments_μB": {"Ni1": 0.7, "Ni2": 0.18, "Ni3": 0.73, "Pt": 0.26}, "spin_polarisation_at_fermi_level_percent": -56, "with_spin_orbit": {"sizes_of_spin_moments_μB": {"Ni": {"from": 0.19, "to": 0.71}, "Pt": 0.26}, "net_spin_moment_μB_per_formula_unit": 3.4}, "without_it_on_the_same_k_points": {"sizes_of_spin_moments_μB": {"Ni": {"from": 0.2, "to": 0.74}, "Pt": 0.27}, "net_spin_moment_μB_per_formula_unit": 3.55}, "list_of_orders": [{"order": "parallel spins", "energy_meV_per_magnetic_atom": 0}, {"order": "spins opposed in none of the Ni1–Ni3 pairs at 2.55 Å, none of the Ni3–Ni3 pairs at 2.58 Å and half of the Pt–Pt pairs at 4.53 Å (0.7 μB on only 2/3 of the Ni)", "energy_meV_per_magnetic_atom": 5.1}, {"order": "spins opposed in none of the Ni1–Ni3 pairs at 2.55 Å and all of the Ni3–Ni3 pairs at 2.58 Å (0.6 μB on only 2/3 of the Ni and 0.1 μB on Pt)", "energy_meV_per_magnetic_atom": 29}, {"order": "spins opposed in all of the Ni1–Ni3 pairs at 2.55 Å and none of the Ni3–Ni3 pairs at 2.58 Å (0.5 μB on only 2/3 of the Ni and 0.1 μB on Pt)", "energy_meV_per_magnetic_atom": 42}]}, "structure": {"cell": {"a": 4.489, "b": 4.51, "c": 6.946, "alpha": 72.16, "beta": 71.28, "gamma": 60.2}, "sites": [["Ni", "2i", 0.0999, 0.7823, 0.6653], ["Ni", "2i", 0.3296, 0.3281, 0.0009], ["Ni", "2i", 0.4464, 0.1124, 0.6641], ["Pt", "2i", 0.2415, 0.544, 0.3357], ["Sb", "1a", 0, 0, 0]], "relaxed_in": "r²SCAN", "starting_structure": "a calculated one from the Alexandria database"}, "ground_state": {"method": "r²SCAN", "program": "dft", "energy_above_hull_meV_per_atom": 70}, "notes_on_the_results": {"notes": ["By their coarse meshes of k-points, the list's energies can be several meV off.", "The polarisation is averaged over about 0.1 eV, and is negative since it favours the minority spin.", "This is the lowest state found from 37 collinear starts. The list's distances and energies, per magnetic atom, are from rougher runs with fewer k-points, on the structure relaxed from parallel spins. With the two compared states relaxed and with the full k-points, the best other state lies 5.6 meV per magnetic atom higher. The list leaves out further states, from +36 up. The atoms that count as magnetic here are 2/3 of the Ni."]}}